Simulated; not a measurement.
{"formula": "LiCuP3O9", "space_group": "P2_12_12_1", "property": "magnetic ground state among collinear orders", "method": {"name": "r²SCAN", "program": "dft", "known_error": "On insulators without a U in our tests, it told rightly whether a magnet has a net moment or is an antiferromagnet in 124 of 135, missed measured ordered moments by 0.4 μB on average, and gave an order to 9 of 22 that really have none. Its competing phases and elements may have used any of our builds. Put on one zero, their energies agreed within 0.13 meV per atom in nine of ten, but about one magnetic run in fifty ended in another state."}, "notes": ["The moments are spins alone, and a site's is that within a sphere whose radius is about 0.4 of its atom's shortest bond.", "A label such as O2 counts that element's sites, in the structure's order."], "caution": "Some of these results are doubtful; see the notes after them.", "values": {"magnetic_order": "antiferromagnetic", "kind_of_order_is_decided_in_this_method": false, "net_moment_μB_per_formula_unit": 0.0, "site_moments_μB": {"Cu": [0.74, -0.74], "O2": [0.05, -0.05], "O5": [0.04, -0.04], "O7": [0.04, -0.04], "O8": [0.04, -0.04]}, "list_of_orders": [{"order": "the ground state's order (spins opposed in all of the Cu–Cu pairs at 4.96 Å, all at 5.15 Å and none at 5.57 Å)", "energy_meV_per_magnetic_atom": -0.4}, {"order": "spins opposed in all of the Cu–Cu pairs at 4.96 Å, half at 5.15 Å and half at 5.57 Å", "energy_meV_per_magnetic_atom": -0.4}, {"order": "spins opposed in all of the Cu–Cu pairs at 4.96 Å, none at 5.15 Å and all at 5.57 Å", "energy_meV_per_magnetic_atom": -0.4}, {"order": "spins opposed in half of the Cu–Cu pairs at 4.96 Å, half at 5.15 Å and all at 5.57 Å", "energy_meV_per_magnetic_atom": -0.2}, {"order": "parallel spins", "energy_meV_per_magnetic_atom": 0}]}, "structure": {"cell": {"a": 8.189, "b": 8.613, "c": 8.74}, "sites": [["Li", "4a", 0.1208, 0.0853, 0.112], ["Cu", "4a", 0.0968, 0.8623, 0.3842], ["P", "4a", 0.0449, 0.6856, 0.0496], ["P", "4a", 0.0682, 0.0593, 0.7344], ["P", "4a", 0.2231, 0.5737, 0.563], ["O", "4a", 0.0313, 0.1998, 0.6184], ["O", "4a", 0.0616, 0.0855, 0.3501], ["O", "4a", 0.0865, 0.8426, 0.1052], ["O", "4a", 0.111, 0.523, 0.7026], ["O", "4a", 0.1198, 0.6388, 0.4368], ["O", "4a", 0.1286, 0.9239, 0.6465], ["O", "4a", 0.1387, 0.3279, 0.1192], ["O", "4a", 0.1668, 0.1201, 0.866], ["O", "4a", 0.2099, 0.5906, 0.0106]], "relaxed_in": "r²SCAN", "starting_structure": "a measured one from the Crystallography Open Database"}, "ground_state": {"method": "r²SCAN", "program": "dft", "energy_above_hull_meV_per_atom": 0}, "notes_on_the_results": {"notes": ["By their coarse meshes of k-points, the list's energies can be several meV off.", "The lowest orders that were compared lie within 1 meV per magnetic atom of each other, so in this method the crystal would order only below about 10 K, if at all, unless other pairs of spins couple more strongly.", "The magnetic order is undecided, since the lowest states are too close to rank with confidence. One of them has a net moment of 1.0 μB per formula unit, and the values are for another. Spins are opposed in all of the Cu–Cu pairs at 4.96 Å and in all at 5.15 Å. The spins form alternating (001) layers, 2.0 to 2.3 Å apart.", "This is the lowest state found from 12 collinear starts. The list's distances and energies, per Cu, are from rougher runs with fewer k-points, on the structure relaxed from parallel spins. With the full k-points, and relaxed only where that promised a gain, this state lies 0.4 meV per Cu below parallel spins. Relaxing this order promised next to no gain, so its structure is the one to which the parallel start relaxed. The gap depends on the order: in r²SCAN and on the same k-points, another state, with a net moment of 1.0 μB per formula unit, has a gap that is 0.09 eV narrower. The list leaves out further states, from −0.2 up.", "Without a U, the gap in r²SCAN of a compound with moments on an open d shell can be several times too narrow."]}}